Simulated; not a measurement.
{"formula": "YbO(OH)", "space_group": "P2_1/m", "property": "infrared spectrum", "method": {"name": "r²SCAN, from the harmonic vibrations at Γ and the Born charges, with those charges from Berry phases, and with the electronic permittivity in HSE06", "program": "dft", "known_error": "In our tests of r²SCAN on 200 measured infrared and Raman lines of 41 crystals, half of the frequencies were within 1.6% and nine in ten within 7%, soft ones worst, but no intensity was compared with a measurement; none of those tests was on a magnet."}, "notes": ["In our tests HSE06's electronic permittivity was 5% below the measured one in MnO, and 7 to 25% below PBEsol+U's in four oxides.", "By symmetry, the optical modes are 8Ag + 4Bg, seen in Raman spectra alone; and 3Au + 6Bu, seen in infrared spectra alone.", "Only a few kinds of bond are examined in naming a mode's motion, so it may also stretch others.", "The lines are at their harmonic, transverse frequencies. Stability away from Γ wasn't calculated. Intensities are areas, averaged over directions and for a mole of the formula as it's written. A relative one has the largest as 100, and is null where symmetry forbids the line. Brackets give the direction of the field that is absorbed. Only the main shares of the kinetic energy are given.", "Harmonic stretches of bonds to H lie several per cent above the real ones.", "The values leave out spin–orbit coupling.", "The remaining notes are on the crystal's structure and ground state.", "r²SCAN binds trivalent Yb too weakly, by about 0.6 eV for each Yb atom beyond its usual error, and divalent YbCl₂ by 0.4, in our tests against measurement. It also puts Yb's filled 4f levels too high, which narrows the gap of a compound of divalent Yb or closes it.", "Beside the open 4f shell of trivalent Ce, Eu or Yb, the gap in r²SCAN usually opens at the 4f levels, and was 4 to 8 times too narrow in our tests on five oxides.", "With spin–orbit coupling a gap in r²SCAN is usually too narrow, so it needn't be nearer the real one than the gap without.", "r²SCAN can choose the wrong magnetic order, or give one to a crystal that really has none."], "caution": "Some of these results are doubtful; see the notes after them.", "values": {"infrared_active_lines": 9, "strongest_line_cm-1": 184, "its_intensity_km_per_mol": 621, "total_intensity_km_per_mol": 2273, "highest_polar_longitudinal_frequency_cm-1": 3809, "lines": [{"frequency_cm-1": 125, "symmetry": "Bg", "relative_intensity": null, "raman_active": true, "kinetic_energy": "Yb 99%"}, {"frequency_cm-1": 137, "symmetry": "Ag", "relative_intensity": null, "raman_active": true, "kinetic_energy": "Yb 98%"}, {"frequency_cm-1": 184, "symmetry": "Au (∥ b)", "relative_intensity": 100, "raman_active": false, "kinetic_energy": "H 56%, O 40%", "motion": "turns OH groups"}, {"frequency_cm-1": 189, "symmetry": "Ag", "relative_intensity": null, "raman_active": true, "kinetic_energy": "Yb 97%"}, {"frequency_cm-1": 245, "symmetry": "Au (∥ b)", "relative_intensity": 0, "raman_active": false, "kinetic_energy": "O 58%, H 37%", "motion": "shifts OH groups"}, {"frequency_cm-1": 262, "symmetry": "Ag", "relative_intensity": null, "raman_active": true, "kinetic_energy": "O 92%", "motion": "shifts OH groups"}, {"frequency_cm-1": 275, "symmetry": "Bu (⊥ b)", "relative_intensity": 12, "raman_active": false, "kinetic_energy": "O 88%", "motion": "shifts OH groups"}, {"frequency_cm-1": 290, "symmetry": "Bg", "relative_intensity": null, "raman_active": true, "kinetic_energy": "O 98%", "motion": "shifts OH groups"}, {"frequency_cm-1": 309, "symmetry": "Bu (⊥ b)", "relative_intensity": 60, "raman_active": false, "kinetic_energy": "O 82%", "motion": "shifts OH groups"}, {"frequency_cm-1": 344, "symmetry": "Bu (⊥ b)", "relative_intensity": 91, "raman_active": false, "kinetic_energy": "O 90%", "motion": "stretches Yb–O"}, {"frequency_cm-1": 346, "symmetry": "Au (∥ b)", "relative_intensity": 37, "raman_active": false, "kinetic_energy": "O 86%", "motion": "stretches Yb–O"}, {"frequency_cm-1": 398, "symmetry": "Ag", "relative_intensity": null, "raman_active": true, "kinetic_energy": "O 94%", "motion": "shifts OH groups"}, {"frequency_cm-1": 431, "symmetry": "Ag", "relative_intensity": null, "raman_active": true, "kinetic_energy": "O 95%", "motion": "shifts OH groups"}, {"frequency_cm-1": 447, "symmetry": "Bg", "relative_intensity": null, "raman_active": true, "kinetic_energy": "O 99%", "motion": "stretches Yb–O"}, {"frequency_cm-1": 463, "symmetry": "Bu (⊥ b)", "relative_intensity": 16, "raman_active": false, "kinetic_energy": "O 80%, H 19%"}, {"frequency_cm-1": 513, "symmetry": "Ag", "relative_intensity": null, "raman_active": true, "kinetic_energy": "O 99%", "motion": "stretches Yb–O"}, {"frequency_cm-1": 676, "symmetry": "Ag", "relative_intensity": null, "raman_active": true, "kinetic_energy": "H 88%", "motion": "turns OH groups"}, {"frequency_cm-1": 680, "symmetry": "Bu (⊥ b)", "relative_intensity": 26, "raman_active": false, "kinetic_energy": "H 77%, O 23%", "motion": "turns OH groups"}, {"frequency_cm-1": 831, "symmetry": "Bg", "relative_intensity": null, "raman_active": true, "kinetic_energy": "H 99%", "motion": "turns OH groups"}, {"frequency_cm-1": 3787, "symmetry": "Ag", "relative_intensity": null, "raman_active": true, "kinetic_energy": "H 94%", "motion": "stretches O–H"}, {"frequency_cm-1": 3802, "symmetry": "Bu (⊥ b)", "relative_intensity": 24, "raman_active": false, "kinetic_energy": "H 94%", "motion": "stretches O–H"}]}, "structure": {"cell": {"a": 4.26, "b": 3.563, "c": 5.839, "beta": 109.07}, "sites": [["Yb", "2e", 0.1696, 0.25, 0.3116], ["O", "2e", 0.7335, 0.25, 0.4453], ["O", "2e", 0.7512, 0.25, 0.9365], ["H", "2e", 0.5186, 0.25, 0.9188]], "relaxed_in": "r²SCAN", "starting_structure": "a calculated one from the Materials Project"}, "ground_state": {"method": "r²SCAN", "program": "dft", "energy_above_hull_meV_per_atom": 0, "magnetic_order": "antiferromagnetic", "kind_of_order_is_decided_in_this_method": false}, "notes_on_the_results": {"notes": ["The second strongest line, at 344 cm⁻¹, is 91% as strong as the strongest, so a small error could make them change places.", "The Born charges, as means over directions and each element's atoms, are 3.53 for Yb, −1.98 for O and 0.42 for H. A line's dipole needn't follow from the mean Born charges, since their principal values run from −2.80 to −1.19 for O.", "The remaining notes are on the crystal's structure and ground state.", "Learned potentials relaxed some other structures of this formula and put them higher, and DFT didn't calculate them, so one may still be lower.", "The magnetic order is undecided, since the lowest states are too close to rank with confidence."]}, "run_times": {"this_property": ["r²SCAN finite-difference Γ-point phonons with their ground state, 2 runs (16 atoms, spin-polarised): 30 min (224 k-points) and 91 min (880 k-points) on 16 vCPUs (AMD EPYC).", "r²SCAN single point with Berry-phase polarisation, 17 runs (16 atoms, 396 k-points, spin-polarised): 2.0 to 39 min each on 16 vCPUs (AMD EPYC), summing to 2.2 h.", "r²SCAN single point with Berry-phase polarisation, with its SCF unconverged, 2 runs (16 atoms, 396 k-points, spin-polarised): 5.2 to 5.3 min each on 16 vCPUs (AMD EPYC).", "HSE06 single point (16 atoms, 50 k-points, spin-polarised): 6.8 min on 16 vCPUs (AMD EPYC).", "HSE06 DFPT permittivity and Born charges with their ground state (16 atoms, 50 k-points, spin-polarised): 26 min on 32 vCPUs (AMD EPYC).", "Together these used 85 vCPU-hours."]}}